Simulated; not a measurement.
{"material": "amorphous Al₅₀Si₂₀Hf₁₈La₁₂ oxide", "nominal_atomic_percent": {"Al": 18.59, "Hf": 6.69, "La": 4.46, "O": 62.83, "Si": 7.43}, "how_its_cells_were_made": "The learned potential PET-MAD-S 1.6 cooled 6 melts of about 100 atoms (starting temperature 3200 to 4300 K) at 70 to 94 K/ps, with its pressure corrected to DFT's, to 45% of their starting temperature, and then to 300 K in a few ps. VASP, in r²SCAN+rVV10 without spin, then relaxed each glass's atoms and volume at 0 K. Springs kept the hot anions from pairing. So fast a quench leaves more disorder than a real glass has, and the composition may really crystallise or unmix.", "cell": "Number 1 of 6. One cell's values scatter about the glass's.", "atoms_in_the_cell": {"Al": 18, "Hf": 7, "La": 4, "O": 61, "Si": 7}, "structure": {"method": "A learned potential's quench, last relaxed in r²SCAN+rVV10 by our DFT code.", "cubic_cell_side_angstrom": 10.499, "positions_angstrom": {"Al": [[1.83, 0.39, 7.94], [8.05, 6.29, 5.47], [0.97, 1.12, 0.36], [5.75, 0.82, 6.3], [8.49, 6.38, 0.09], [1.08, 9.1, 1.38], [2.51, 0.95, 5.18], [0.61, 2.91, 6.7], [1.34, 2.56, 2.59], [8.71, 5.2, 7.79], [3.83, 0.12, 0.92], [4.74, 10.06, 8.9], [3.26, 5.76, 2.26], [4.82, 5.19, 4.43], [6.34, 8.97, 1.0], [7.11, 3.44, 5.3], [1.23, 9.23, 4.07], [7.9, 9.31, 4.78]], "Hf": [[0.08, 6.86, 3.05], [1.57, 6.25, 10.0], [4.2, 8.85, 3.62], [9.77, 8.38, 7.78], [4.47, 2.34, 3.47], [3.3, 2.83, 9.81], [6.97, 6.69, 2.67]], "La": [[8.67, 1.69, 2.06], [2.47, 7.87, 6.73], [7.92, 1.79, 8.42], [5.3, 6.1, 9.53]], "O": [[1.64, 1.52, 9.24], [3.16, 6.07, 8.31], [4.94, 3.82, 0.06], [9.32, 6.6, 6.9], [9.82, 3.77, 8.21], [7.05, 1.96, 6.23], [8.71, 10.08, 8.7], [7.43, 2.76, 0.09], [2.77, 9.7, 4.94], [10.02, 5.31, 10.29], [0.92, 7.67, 4.85], [10.32, 10.06, 0.24], [3.98, 4.3, 3.01], [10.48, 8.93, 2.8], [3.38, 6.15, 0.53], [9.01, 7.94, 9.8], [4.27, 1.11, 10.02], [6.16, 8.71, 2.73], [9.43, 5.55, 4.29], [2.18, 10.24, 0.62], [6.94, 7.19, 6.58], [7.73, 10.01, 0.7], [0.86, 7.32, 8.51], [9.13, 9.45, 6.07], [3.83, 5.41, 5.9], [6.01, 2.41, 2.15], [0.77, 9.62, 7.42], [7.84, 4.6, 6.4], [5.32, 8.43, 8.1], [1.61, 5.7, 2.75], [1.64, 4.32, 7.01], [1.57, 4.16, 9.76], [4.34, 0.26, 2.6], [2.46, 8.7, 2.68], [4.46, 6.74, 3.21], [3.26, 9.92, 7.99], [0.84, 7.44, 0.88], [5.44, 3.49, 4.82], [0.14, 3.31, 5.1], [10.37, 3.6, 2.6], [10.09, 2.43, 10.47], [5.87, 0.59, 8.02], [4.4, 1.13, 5.23], [8.24, 3.24, 3.95], [8.83, 6.6, 1.85], [8.12, 7.69, 4.21], [1.94, 1.64, 6.68], [4.6, 8.03, 5.52], [7.69, 5.56, 9.18], [6.42, 9.67, 5.77], [0.42, 1.14, 2.11], [6.71, 4.96, 1.52], [6.59, 5.66, 4.37], [4.0, 3.66, 8.06], [2.4, 2.47, 1.15], [0.64, 0.29, 4.79], [6.74, 7.33, 0.55], [4.88, 9.34, 0.13], [8.55, 0.41, 4.27], [9.76, 1.53, 6.72], [2.46, 2.14, 3.86]], "Si": [[10.47, 3.83, 9.76], [6.27, 3.5, 0.96], [8.92, 9.52, 10.2], [3.15, 4.76, 7.23], [9.7, 3.97, 4.04], [9.71, 0.43, 5.52], [5.81, 8.28, 6.56]]}}, "density": {"method": "The volume that VASP's r²SCAN+rVV10 gave after the learned potential's quench.", "known_error": "It was 4% from the measured density (root mean square) in 45 oxide glasses and dense films.", "g_per_cm3": 4.97}, "thermal_conductivity": {"method": "Calculated by the harmonic theory of Allen and Feldman, in r²SCAN+rVV10 without spin, by our plane-wave PAW DFT code. That relaxed the cell's atoms again at its volume, to 0.003 eV/Å, and found its force constants by perturbation theory, at 500 eV and Γ. They were interpolated to 4×4×4 wavevectors, with the long-ranged forces of the Born charges. A mode's diffusivity sums its couplings to the others by the heat flux, and we gave that sum's delta function a Gaussian's standard deviation of 1.4 meV, which is four spacings of the lower half of the modes. The modes have Bose–Einstein statistics, and the structure is frozen at every temperature. Anharmonicity, the long free paths of sound waves, any electrons' heat and a film's interfaces are left out.", "known_error": "It usually reads low, and it failed its check on films. For about 55 bulk oxide glasses at room temperature, it gave a median 0.8 of the measured value, and 0.65 to 1.1 for eight in ten. About a quarter of those were measured as diffusivities, which we multiplied by our own heat capacities. For 19 oxide and nitride films the median was 0.8 too, but that range was 0.5 to 1.6, and it predicted the changes between one laboratory's films no better than assuming none. In–Zn and In–Ga–Zn oxides read 0.45 to 0.75, and no oxide of Hf or Zr could be checked. Other temperatures are nearly unchecked, and the cold values can be much lower still, as Si₃N₄'s was at 100 K.", "at_300_k_w_per_m_k": 0.894, "along_x_y_and_z_at_300_k_w_per_m_k": [0.965, 0.849, 0.867], "by_temperature_w_per_m_k": {"100 K": 0.391, "150 K": 0.575, "200 K": 0.714, "250 K": 0.817, "300 K": 0.894, "400 K": 0.994, "500 K": 1.05, "600 K": 1.09}}, "dielectric_response": {"method": "Perturbation theory in r²SCAN+rVV10 by our DFT code, on a shifted 2×2×2 mesh, with the ions' part from the harmonic modes at Γ. One soft mode can dominate that part in a cell.", "known_error": "These weren't themselves checked against measurements. In 356 oxide cells both constants were a median 2% above those of a method in VASP, whose static constant erred by about 25% against measured oxides. That one was 1.6 to 1.8 times too high for five of nine films with much La or Zr, and only 0.4 to 0.6 of the four highest measured constants, those of Nb₂O₅, SrTa₂O₆, LaLuO₃ and a bismuth borate.", "electronic_dielectric_constant": 3.24, "static_dielectric_constant": 11.4, "mean_born_charges_e": {"Al": 2.87, "Hf": 4.63, "La": 4.09, "O": -2.01, "Si": 3.19}}, "run_times": ["r²SCAN+rVV10 relaxation, perturbation theory with a field and Allen–Feldman sums in our DFT code (97 atoms): 460 s on 16 vCPUs (AMD EPYC)."]}